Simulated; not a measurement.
{"formula": "BaSr3Ir", "space_group": "P2_1", "property": "surface energy and work function", "of": {"face": "(0 0 1)", "termination": "BaSr, with Ir at 2.01 Å beneath it as cut"}, "method": {"name": "r²SCAN+rVV10 on a slab", "program": "dft", "known_error": "In our r²SCAN tests, work functions were 0.2 eV too low on average and up to 0.7 (37 faces of 16 crystals), and five elements' mean surface energies within 21% of measurement; compounds' are untested."}, "notes": ["The surface stress is rough: in our test on one face of a metal, it went from 0.8 to 1.9 N/m with the mesh and the thickness.", "Layers, chains or molecules can stay where the learned potential left them, with forces under the limit, so the outer atoms' moves are unsure.", "The cut breaks no bond between nearest neighbours.", "The slab is bare and stoichiometric. A learned potential (PET-OMat) chose its cut and starting positions, from which r²SCAN+rVV10 relaxed it. A reconstruction may have been missed, and no other thickness was tried.", "The values leave out spin–orbit coupling."], "structure": {"cell": {"a": 7.368, "b": 7.115, "c": 8.672, "beta": 89.86}, "sites": [["Ba", "2a", 0.0835, 0, 0.3619], ["Sr", "2a", 0.0694, 0.0185, 0.8865], ["Sr", "2a", 0.4243, 0.5517, 0.3593], ["Sr", "2a", 0.43, 0.5371, 0.8878], ["Ir", "2a", 0.2448, 0.7829, 0.1293]], "relaxed_in": "r²SCAN+rVV10", "starting_structure": "a calculated one from the Open Quantum Materials Database", "slab": {"atoms": 20, "thickness_A": 17.3, "surface_cell": {"a": 7.11, "b": 7.37, "gamma": 90.0}}}, "values": {"surface_energy_J_per_m2": 0.34, "cleavage_energy_meV_per_A2": 43.0, "work_function_eV": 2.49, "tensile_surface_stress_averaged_over_directions_N_per_m": 0.2, "outer_atoms_move_out_from_slab_middle_A": {"Sr": 0.0, "Ba": 0.1}}, "ground_state": {"method": "r²SCAN+rVV10", "program": "dft", "energy_above_hull_meV_per_atom": 16, "magnetic_order": "none"}, "run_times": {"this_property": ["The learned potential PET-OMat, first guess at the structure, which DFT may not use (10 atoms): 9 s on 4 vCPUs (Intel Xeon).", "The learned potential PET-OMat, screening and relaxations of candidate slabs, 3 runs (at most 112 atoms): from 48 s (1 face) to 4.3 min (14 faces) on 16 vCPUs, summing to 6.3 min.", "r²SCAN+rVV10 relaxation in a fixed cell, 5 runs (cell with vacuum): from 28 s (20 atoms, 30 k-points, 4 steps) to 19 min (60 atoms, 12 k-points, 11 steps) on 16 vCPUs, summing to 30 min.", "r²SCAN+rVV10 single point, 9 runs: from 49 s (10 atoms, 480 k-points) to 5.9 min (60 atoms, 20 k-points, cell with vacuum) on 16 vCPUs (Intel Xeon), summing to 18 min.", "Together these used 15 vCPU-hours.", "These runs were for 5 cuts of its faces together."]}}